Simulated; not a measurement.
{"material": "amorphous SiO₂/largely crystalline HfO₂ with an oxide layer of 75% Mg and 25% Ga", "family": "dipole layers between amorphous silica and largely crystalline hafnia", "design": {"dopant": "Ga", "codopant": "Mg", "share": 75}, "added_cations_1e14_per_cm2": {"Ga": 1.81, "Mg": 5.44}, "method": "Learned potentials made this structure. NEP89 quenched the two films, and PET-MAD relaxed them, and then, with every mass set to 25 u, melted the middle of the stack at 5000 K, held it at 3200 K for 4.5 ps, cooled it to 1400 K in 9 ps and then to 100 K, and relaxed it. r²SCAN at 500 eV (PAW, Γ point, dipole correction) then relaxed it for up to 12 steps, towards 0.12 eV/Å. Atoms tagged 0 stayed where the potentials put them, and those tagged 2 moved as one body. The undoped stacks' and crystalline oxides' values were calculated beforehand in the DFT code, with the same PAW files. A threshold shift is the vacuum step of a blank, which is the same stack with a layer of HfO₂, less this stack's.", "check_against_measurements": "This method missed its check: for six elements, differences between mean shifts were 0.32 V off, where 0.25 was allowed and predicting no change gives 0.44. That supports a large change's direction, and not its size. The other quantities are unchecked. No measured shift was compared for Ga.", "limits": "There is no silicon channel, gate metal or fixed charge, and the layer was put at the interface by hand. The potentials have no explicit long-range electrostatics. PET-MAD's energies favour large dipoles more than r²SCAN's do, so it probably exaggerates differences between layers. The slab's free faces can set its gap. The melt's height is fixed by an assumed volume for each oxide, which the added thickness mostly repeats.", "note": "This is one small glass. Its step scatters from glass to glass by 0.6 to 1.2 V, depending on the layer, so only the mean of many is a prediction. A state's shares are as the DFT code divides it among the atoms, and another division would give other shares.", "zero_of_the_shifts": "The blank only adds HfO₂ to HfO₂, which should shift nothing, yet its vacuum step lies 0.26 ± 0.05 V from that of the stack with no layer, for an unknown cause. So the zero of these shifts is unsure by about that much, and those from the blank were mostly more negative than the measured ones. This layer's mean shift is negative from the blank and positive from the stack with no layer, so the calculation doesn't show which way it moves a threshold.", "threshold_shift_of_all_cells_V": {"mean": -0.257, "standard_error": 0.077, "cells": 128, "mean_from_the_stack_with_no_layer": 0.007}, "r2SCAN": {"vacuum_step_hafnia_less_silica_eV": -0.783, "slab_gap_eV": 3.781, "highest_filled_state_shares": {"O": 0.95, "Si": 0.0, "Hf": 0.05, "Mg": 0.0, "Ga": 0.0}, "lowest_empty_state_shares": {"O": 0.52, "Si": 0.02, "Hf": 0.34, "Mg": 0.04, "Ga": 0.08}, "threshold_shift_V": -0.215, "largest_force_left_eV_per_angstrom": 0.114, "dopants": {"Ga": {"effective_coordination_number": 3.84, "oxygen_bond_angstrom": 1.847, "share_of_its_oxygens_on_Si": 0.12, "share_of_its_oxygens_on_Hf": 1.0}, "Mg": {"effective_coordination_number": 3.59, "oxygen_bond_angstrom": 1.989, "share_of_its_oxygens_on_Si": 0.48, "share_of_its_oxygens_on_Hf": 0.67}}, "Si_O_Si_bridges": 42, "oxygens_on_one_Si": 12, "O_O_bonds": 0}, "structure_from_the_learned_potentials": {"cell_angstrom": [10.5, 10.5, 28.0], "elements": "O O Si Si Si Si O Si O O O Si O O O O O O O O Si Si Si Si O O O O O O O Si O O O O O O Si O Si O O O Si Si Si Si O O Si Si Si O O O Si O O O O O O Si Si Si O O O O O O Hf O O O Hf O Hf O O Hf Hf O Hf O O O O Hf O Hf Hf O O O O O O O O O O O O O O O O Hf O O Hf Hf O Hf O O O O Hf Hf Hf O Hf Hf Hf Hf O O O O O O Hf O O O O Hf Hf O O Hf Mg Ga O Mg O Mg Mg O O Mg Ga O O O O O Mg", "tags": "01000011111001110101001001000010001001101101101111101111101100010011000011211122222122212221112211222121211111121222211212121221121122211211212111111111111111111", "positions_angstrom": [[1.488, 1.186, 6.871], [3.693, 1.59, 9.688], [5.208, 3.607, 6.215], [2.001, 6.512, 8.436], [0.108, 1.765, 7.566], [2.524, 10.424, 6.645], [0.637, 4.473, 11.329], [8.087, 0.802, 11.802], [3.627, 3.313, 11.793], [0.692, 7.664, 11.936], [7.266, 2.192, 11.965], [10.142, 4.735, 7.866], [2.964, 9.984, 8.164], [7.092, 8.895, 18.235], [1.161, 9.838, 10.472], [4.477, 9.611, 10.176], [0.076, 7.246, 5.072], [8.078, 10.481, 13.264], [6.92, 10.474, 6.084], [2.969, 8.837, 12.16], [5.449, 0.636, 6.418], [6.545, 5.991, 6.357], [4.399, 4.793, 11.628], [3.738, 6.014, 6.08], [5.057, 3.62, 7.832], [6.655, 3.8, 9.85], [7.717, 6.801, 5.601], [5.443, 2.107, 5.738], [2.614, 6.814, 5.248], [1.752, 9.341, 5.714], [2.274, 7.37, 9.859], [5.653, 4.68, 8.895], [9.348, 0.839, 7.056], [1.266, 7.563, 7.44], [7.316, 0.011, 10.634], [9.539, 5.99, 7.045], [3.376, 6.123, 7.665], [8.709, 7.174, 12.747], [9.749, 4.788, 10.664], [9.103, 8.836, 6.187], [1.817, 8.465, 11.041], [0.268, 1.521, 9.161], [10.342, 3.314, 7.085], [9.668, 1.024, 11.479], [7.093, 3.707, 11.413], [9.23, 7.217, 6.001], [3.24, 1.832, 11.188], [4.171, 9.798, 12.78], [4.604, 5.283, 10.049], [9.345, 4.21, 9.188], [0.522, 0.843, 10.604], [4.172, 0.146, 9.043], [9.618, 7.52, 11.445], [8.505, 4.428, 11.7], [5.505, 8.905, 12.646], [9.589, 6.378, 10.342], [3.009, 7.666, 17.3], [7.96, 9.428, 8.281], [1.658, 1.682, 11.413], [6.821, 7.878, 10.212], [6.523, 4.466, 5.789], [3.907, 4.44, 5.652], [3.986, 0.092, 5.898], [7.74, 9.114, 9.861], [1.427, 7.761, 5.823], [8.323, 10.082, 6.854], [5.898, 4.492, 12.223], [3.558, 5.858, 12.454], [5.176, 6.732, 5.89], [1.083, 5.178, 8.476], [6.45, 5.825, 8.008], [5.37, 0.556, 8.037], [7.459, 0.385, 18.239], [2.624, 6.073, 16.95], [7.486, 4.248, 21.106], [9.973, 7.927, 18.188], [3.886, 1.276, 18.736], [9.643, 5.16, 19.167], [7.486, 8.029, 22.485], [0.491, 6.782, 20.903], [3.986, 4.254, 21.115], [5.737, 5.365, 21.389], [3.984, 8.032, 22.491], [2.728, 8.4, 15.918], [5.736, 0.121, 21.398], [0.486, 4.253, 21.115], [9.236, 1.483, 22.878], [9.72, 2.208, 15.104], [2.235, 1.488, 22.885], [3.986, 2.784, 22.509], [5.736, 1.485, 22.875], [6.021, 7.31, 19.028], [8.394, 7.966, 16.929], [8.627, 9.98, 16.53], [2.236, 9.18, 22.922], [2.236, 3.933, 22.928], [1.879, 7.961, 18.431], [2.248, 0.108, 19.321], [9.232, 3.928, 22.927], [0.489, 9.507, 21.105], [3.978, 1.535, 20.922], [0.79, 0.007, 17.004], [2.234, 6.738, 22.868], [6.6, 1.089, 16.494], [7.484, 1.53, 20.92], [0.485, 9.963, 14.347], [7.808, 3.282, 17.547], [7.291, 6.424, 17.814], [5.083, 2.364, 14.842], [6.234, 3.346, 16.246], [5.713, 0.363, 19.235], [3.974, 6.783, 20.905], [9.361, 0.337, 14.882], [0.488, 8.03, 22.49], [5.738, 9.176, 22.917], [2.236, 0.126, 21.403], [7.486, 9.503, 21.099], [5.054, 2.838, 17.991], [2.428, 4.303, 14.372], [3.984, 9.508, 21.105], [0.764, 3.452, 15.363], [0.486, 2.783, 22.51], [2.072, 10.332, 15.519], [9.237, 6.733, 22.857], [0.551, 9.652, 18.716], [9.236, 5.364, 21.389], [2.236, 5.37, 21.394], [3.885, 4.497, 18.273], [4.505, 7.742, 17.886], [5.739, 3.93, 22.928], [7.824, 7.688, 15.026], [9.277, 0.121, 19.202], [5.734, 6.736, 22.856], [0.488, 1.535, 20.922], [7.486, 2.781, 22.506], [2.675, 2.866, 18.714], [2.082, 5.247, 19.29], [9.235, 9.174, 22.915], [9.425, 6.075, 16.479], [0.664, 6.158, 18.143], [9.238, 0.12, 21.398], [9.168, 8.862, 10.675], [7.484, 6.777, 20.901], [8.699, 5.835, 14.482], [7.331, 8.557, 13.269], [8.45, 4.917, 17.787], [7.358, 4.566, 15.034], [1.556, 5.24, 12.792], [10.459, 4.962, 14.183], [3.539, 5.594, 15.214], [5.067, 7.967, 10.853], [0.651, 4.13, 17.234], [5.427, 5.396, 19.268], [0.87, 3.405, 19.197], [5.003, 0.708, 15.633], [3.987, 0.877, 12.286], [3.706, 0.422, 16.896], [4.793, 4.792, 16.428], [4.011, 10.141, 14.394], [2.024, 1.823, 15.008], [3.429, 2.651, 13.904]]}, "structure_after_r2SCAN": {"cell_angstrom": [10.5, 10.5, 28.0], "elements": "O O Si Si Si Si O Si O O O Si O O O O O O O O Si Si Si Si O O O O O O O Si O O O O O O Si O Si O O O Si Si Si Si O O Si Si Si O O O Si O O O O O O Si Si Si O O O O O O Hf O O O Hf O Hf O O Hf Hf O Hf O O O O Hf O Hf Hf O O O O O O O O O O O O O O O O Hf O O Hf Hf O Hf O O O O Hf Hf Hf O Hf Hf Hf Hf O O O O O O Hf O O O O Hf Hf O O Hf Mg Ga O Mg O Mg Mg O O Mg Ga O O O O O Mg", "tags": "01000011111001110101001001000010001001101101101111101111101100010011000011211122222122212221112211222121211111121222211212121221121122211211212111111111111111111", "positions_angstrom": [[1.488, 1.186, 6.871], [3.641, 1.61, 9.589], [5.208, 3.607, 6.215], [2.001, 6.512, 8.436], [0.108, 1.765, 7.566], [2.524, 10.424, 6.645], [0.549, 4.486, 11.264], [8.047, 0.838, 11.77], [3.54, 3.388, 11.662], [0.641, 7.619, 11.864], [7.236, 2.227, 11.952], [10.142, 4.735, 7.866], [2.964, 9.984, 8.164], [6.719, 9.008, 17.974], [1.086, 9.844, 10.414], [4.459, 9.615, 10.187], [0.076, 7.246, 5.072], [8.011, 10.518, 13.202], [6.92, 10.474, 6.084], [2.869, 8.874, 12.087], [5.449, 0.636, 6.418], [6.545, 5.991, 6.357], [4.352, 4.842, 11.596], [3.738, 6.014, 6.08], [5.057, 3.62, 7.832], [6.614, 3.782, 9.849], [7.717, 6.801, 5.601], [5.443, 2.107, 5.738], [2.614, 6.814, 5.248], [1.752, 9.341, 5.714], [2.265, 7.373, 9.842], [5.653, 4.68, 8.895], [9.348, 0.839, 7.056], [1.266, 7.563, 7.44], [7.27, 0.046, 10.599], [9.539, 5.99, 7.045], [3.376, 6.123, 7.665], [8.608, 7.269, 12.634], [9.66, 4.825, 10.618], [9.103, 8.836, 6.187], [1.746, 8.48, 10.984], [0.268, 1.56, 9.154], [10.342, 3.314, 7.085], [9.616, 1.075, 11.418], [7.032, 3.728, 11.415], [9.23, 7.217, 6.001], [3.209, 1.881, 11.09], [4.128, 9.832, 12.561], [4.61, 5.356, 10.028], [9.283, 4.226, 9.151], [0.486, 0.862, 10.589], [4.172, 0.146, 9.043], [9.553, 7.558, 11.366], [8.414, 4.517, 11.667], [5.414, 8.871, 12.516], [9.523, 6.412, 10.262], [2.682, 7.748, 16.913], [7.96, 9.428, 8.281], [1.642, 1.676, 11.394], [6.81, 7.899, 10.177], [6.523, 4.466, 5.789], [3.907, 4.44, 5.652], [3.986, 0.092, 5.898], [7.711, 9.15, 9.844], [1.427, 7.761, 5.823], [8.323, 10.082, 6.854], [5.827, 4.506, 12.2], [3.555, 5.925, 12.458], [5.176, 6.732, 5.89], [1.083, 5.178, 8.476], [6.45, 5.825, 8.008], [5.37, 0.556, 8.037], [7.112, 0.502, 17.978], [2.339, 6.148, 16.625], [7.123, 4.375, 20.752], [9.618, 8.064, 17.959], [3.53, 1.411, 18.398], [9.284, 5.302, 18.872], [7.124, 8.156, 22.131], [0.129, 6.909, 20.549], [3.624, 4.381, 20.761], [5.374, 5.491, 21.035], [3.622, 8.159, 22.136], [2.428, 8.411, 15.486], [5.374, 0.247, 21.043], [0.124, 4.38, 20.761], [8.874, 1.61, 22.523], [9.488, 2.309, 14.854], [1.873, 1.615, 22.531], [3.624, 2.911, 22.155], [5.374, 1.612, 22.521], [5.628, 7.437, 18.711], [8.038, 8.07, 16.709], [8.302, 10.058, 16.305], [1.874, 9.307, 22.568], [1.874, 4.059, 22.574], [1.531, 8.115, 17.995], [1.863, 0.247, 18.946], [8.87, 4.055, 22.573], [0.127, 9.634, 20.751], [3.616, 1.662, 20.568], [0.41, 0.065, 16.5], [1.872, 6.864, 22.514], [6.315, 1.21, 16.253], [7.122, 1.657, 20.566], [0.36, 10.064, 13.924], [7.475, 3.375, 17.317], [6.927, 6.522, 17.547], [4.829, 2.45, 14.572], [5.941, 3.448, 15.976], [5.337, 0.486, 18.914], [3.612, 6.91, 20.55], [9.338, 0.404, 14.808], [0.126, 8.157, 22.136], [5.376, 9.303, 22.563], [1.874, 0.253, 21.048], [7.124, 9.63, 20.744], [4.689, 2.96, 17.654], [2.185, 4.449, 14.173], [3.622, 9.634, 20.751], [0.516, 3.57, 15.112], [0.124, 2.91, 22.155], [1.898, 10.393, 15.124], [8.875, 6.86, 22.503], [0.199, 9.802, 18.313], [8.874, 5.491, 21.035], [1.873, 5.497, 21.04], [3.519, 4.626, 17.892], [4.168, 7.887, 17.506], [5.377, 4.057, 22.574], [7.493, 7.717, 14.826], [8.966, 0.278, 18.861], [5.372, 6.863, 22.501], [0.126, 1.662, 20.568], [7.124, 2.908, 22.151], [2.303, 2.986, 18.328], [1.736, 5.372, 18.955], [8.872, 9.3, 22.561], [9.121, 6.203, 16.264], [0.31, 6.295, 17.857], [8.875, 0.247, 21.044], [9.156, 8.918, 10.618], [7.122, 6.904, 20.547], [8.452, 5.918, 14.299], [7.224, 8.662, 13.136], [8.085, 5.022, 17.521], [7.134, 4.621, 14.803], [1.33, 5.459, 12.675], [10.232, 5.104, 14.001], [3.374, 5.812, 14.815], [5.035, 7.899, 10.753], [0.297, 4.254, 16.95], [5.026, 5.522, 18.915], [0.514, 3.512, 18.873], [4.759, 0.802, 15.378], [4.025, 0.917, 12.101], [3.41, 0.486, 16.594], [4.532, 4.927, 16.085], [3.888, 10.17, 14.168], [1.787, 1.919, 14.748], [3.165, 2.836, 13.746]]}, "run_times": ["melt and quench of 2 cells with the learned potential PET-MAD, 64 runs (161 atoms): 2,047 to 5,762 s each on 4 vCPUs (AMD EPYC, Intel Xeon).", "r²SCAN relaxation, 128 runs (161 atoms): 95 to 1,109 s each on 16 vCPUs (AMD EPYC, Intel Xeon).", "HSE06 single point, 4 runs (161 atoms): 437 to 727 s each on 16 vCPUs (AMD EPYC, Intel Xeon)."]}